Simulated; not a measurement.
{"formula": "MnO", "space_group": "Fm-3m", "property": "relaxed structure and ground state", "method": {"name": "r²SCAN", "program": "ABINIT 10.8.3", "in_general": "The crystal is relaxed with density functional theory in ABINIT, a plane-wave PAW code, using r²SCAN, a meta-GGA functional, with spin. DFT starts from a learned potential's guess (PET-MAD or PET-OMat) where that lies near the starting structure, and from the starting structure too where the guess goes far. A few collinear magnetic orders are tried wherever a moment survives, and the relaxation keeps the starting symmetry unless such an order lowers it. All this is at 0 K, for perfectly ordered crystals, without zero-point energy, spin–orbit coupling, a Hubbard U or long-range dispersion forces. ABINIT's PAW files are the JTH set, which was made with PBE.", "caveats": ["With this program's PAW files, the formation energies of some oxides, nitrides and fluorides lay 0.04 to 0.07 eV per atom from another program's in tests."]}, "structure": {"cell": {"a": 4.416}, "sites": [["Mn", "4a", 0, 0, 0], ["O", "4b", 0.5, 0.5, 0.5]], "relaxed_in": "r²SCAN", "starting_structure": "a measured one from the Crystallography Open Database", "before_relaxation": {"space_group": "Fm-3m", "cell": {"a": 4.446}, "sites": [["Mn", "4a", 0, 0, 0], ["O", "4b", 0.5, 0.5, 0.5]]}}, "values": {"volume_Å3_per_atom": 10.77, "density_g_per_cm3": 5.47, "formation_energy_eV_per_atom": -1.866, "band_gap_eV": 1.68, "least_direct_gap_eV": 2.32, "magnetic_order": "antiferromagnetic", "net_spin_moment_μB_per_formula_unit": 0.0, "largest_atomic_spin_moment_μB": 4.17}, "measured": ["Measured at an unlisted temperature: a = 4.446 Å (Zhang, Physics and Chemistry of Minerals, 1999; COD 9006658). The relaxed volume is 2.0% smaller."], "notes_on_the_results": {"notes": ["Relaxed MnO: space group Fm-3m, 2 atoms in the primitive cell, 10.77 Å³ per atom, 5.47 g/cm³", "Neighbours: Mn has 6 O at 2.21 Å [MnO₆ octahedron]. O has 6 Mn at 2.21 Å. The shortest Mn–Mn distance is 3.12 Å.", "Formation energy: −1.866 eV per atom, from antiferromagnetic δ-Mn (space group Im-3m, lower in r²SCAN than its usual form) and O₂ molecules.", "Magnetism: antiferromagnetic, with no net moment. Spins are opposed in half of the Mn–Mn pairs at 3.12 Å and in all at 4.42 Å. The spins form alternating (111) layers, 2.5 Å apart. The pairs that O bridges at over 140° are Mn–O–Mn at 4.42 Å (180°), all opposed. The moments within atomic spheres, whose radii are about 0.4 of each atom's shortest bond and so grow with it, are Mn ±4.17 μB.", "This is the lowest state found from six collinear starts. On the structure relaxed from parallel spins, rougher runs with fewer k-points give the states these energies in meV per Mn, by the share of Mn–Mn pairs that are opposed: this order (half at 3.15 Å and all at 4.45 Å), −106; 2/3 at 3.15 Å and 1/3 at 4.45 Å, −81; 1/4 at 3.15 Å and half at 4.45 Å, −59; 2/3 at 3.15 Å and none at 4.45 Å, −55; parallel, 0. With each relaxed and with the full k-points, this state lies 117 meV per Mn below parallel spins. The list leaves out further states, from −53 up. In the list, the state at 0 is a metal.", "This order strains the crystal by up to 2.0%, which is averaged out in the structure above.", "Band gap (r²SCAN): 1.68 eV, indirect. The least direct gap is 2.32 eV. That is in the zone of the magnetic cell, which is twice as large as the crystal's primitive cell and folds its bands."]}, "run_times": {"this_calculation": ["ABINIT, r²SCAN single point, 11 runs (spin-polarised): from 32 s (2 atoms, 6×6×6 k-mesh, light settings) to 5.3 min (8 atoms, 216 k-points, light settings) on 16 vCPUs, summing to 25 min.", "The learned potential PET-OMat, finite-difference Hessian to precondition DFT's relaxation, 3 runs: from 8 s to 10 s (both of those: 2 atoms) on 4 vCPUs (AMD EPYC), summing to 27 s.", "ABINIT, r²SCAN relaxation, 3 runs (spin-polarised): from 70 s (2 atoms, 17×17×17 k-mesh, 1 step) to 6.1 min (4 atoms, 108 k-points, 3 steps) on 16 vCPUs, summing to 9.7 min.", "ABINIT, r²SCAN single point with band energies (4 atoms, 500 k-points, bands at 188 k-points, spin-polarised): 2.8 min on 16 vCPUs (AMD EPYC).", "Together these used 10 vCPU-hours."]}}